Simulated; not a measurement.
{"formula": "In7AlP8", "space_group": "F-43m", "property": "surface energy and band edges", "of": {"face": "(3 1 1)", "terminations": ["4 P, with In3Al at 0.44 Å beneath it as cut", "4 In, with P at 0.34 Å beneath it as cut"]}, "method": {"name": "r²SCAN+rVV10 on a slab", "program": "dft"}, "notes": ["The cut breaks 9.8 In–P (2.52 to 2.56 Å) and 0.9 Al–P (2.41 Å) bonds per nm², for the two new faces together.", "The slab's two sides differ, so its energy and stress are their means, and any pair of numbers is in the order of the terminations.", "The slab is bare and stoichiometric. A learned potential (PET-OMat) chose its cut.", "The remaining notes are on the crystal's structure and ground state.", "The gap in r²SCAN+rVV10 is typically 20 to 30% too narrow, by our tests."], "caution": "Some of these results are doubtful; see the notes after them.", "structure": {"cell": {"a": 11.663}, "sites": [["In", "4a", 0, 0, 0], ["In", "24g", 0.0006, 0.25, 0.25], ["Al", "4b", 0.5, 0.5, 0.5], ["P", "16e", 0.3806, 0.3806, 0.3806], ["P", "16e", 0.875, 0.875, 0.875]], "relaxed_in": "r²SCAN+rVV10", "starting_structure": "an ordered model of a disordered alloy, made by putting other elements into a structure from the Materials Project or the Crystallography Open Database and relaxing it with the learned potential PET-OMat", "slab": {"atoms": 160, "thickness_A": 17.6, "surface_cell": {"a": 14.28, "b": 16.49, "gamma": 73.2}}}, "values": {"mean_surface_energy_J_per_m2": null, "ionisation_energy_eV": null, "electron_affinity_eV": null}, "ground_state": {"method": "r²SCAN+rVV10", "program": "dft", "energy_above_hull_meV_per_atom": 9, "magnetic_order": "none"}, "notes_on_the_results": {"notes": ["As cut, the slab has an electric field inside, from a polar cut or from charge that passes between its sides, and it wasn't relaxed. Another termination of this face needn't have one. Such a field tilts a slab's levels, and makes its energy depend on its thickness. So its figures are unreliable, and none is given as a value."], "on_the_method": {"known_error": "None applies, since it gives no value."}}, "run_times": {"this_property": ["The learned potential PET-OMat, first guess at the structure, which DFT may not use (16 atoms): 8 s on 4 vCPUs (Intel Xeon).", "The learned potential PET-OMat, screening and relaxations of candidate slabs, 4 runs (at most 128 atoms): from 1.9 min (1 face) to 6.1 min (7 faces) on 16 vCPUs, summing to 13 min.", "r²SCAN+rVV10 single point, 21 runs: from 13 s (48 atoms, 9 k-points, cell with vacuum) to 12 min (160 atoms, 16 k-points, cell with vacuum) on 16 vCPUs (AMD EPYC), summing to 49 min.", "r²SCAN+rVV10 single point, 6 runs: from 13 s (16 atoms, 36 k-points) to 31 s (32 atoms, 24 k-points) on 4 vCPUs (AMD EPYC), summing to 2.2 min.", "r²SCAN+rVV10 relaxation in a fixed cell, 4 runs (4 k-points, cell with vacuum): from 14 s (32 atoms, 5 steps) to 47 s (80 atoms, 4 steps) on 16 vCPUs (AMD EPYC), summing to 1.8 min.", "r²SCAN+rVV10 single point with band energies, 2 runs (cell with vacuum): 27 s (48 atoms, 9 k-points, bands at 11 k-points) and 1.8 min (80 atoms, 6 k-points, bands at 14 k-points) on 16 vCPUs (AMD EPYC).", "r²SCAN+rVV10 single point with band energies, 2 runs (16 atoms, bands at 1 k-point): 7 s (16 k-points) and 8 s (4×4×4 k-mesh) on 4 vCPUs (AMD EPYC).", "HSE06 single point (16 atoms, 4×4×4 k-mesh): 32 s on 16 vCPUs (AMD EPYC).", "HSE06 single point, 2 runs (4 k-points, cell with vacuum): 6.0 min (32 atoms) and 19 min (48 atoms) on 16 vCPUs (AMD EPYC).", "Together these used 24 vCPU-hours.", "These runs were for 7 cuts of its faces together."]}}